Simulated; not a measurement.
{"formula": "Ca8Mn5Ti3O23", "space_group": "Pmm2", "property": "relaxed structure and formation energy", "method": {"name": "r²SCAN+U (U = 1.7 eV on Mn and 1.4 eV on Ti)", "program": "dft", "known_error": "On oxides and halides with a U in our tests, it missed measured formation enthalpies by 0.03 eV per atom and volumes by 1% on average. Its competing phases and elements may have used any of our builds. Put on one zero, their energies agreed within 0.13 meV per atom in nine of ten, but about one magnetic run in fifty ended in another state."}, "notes": ["A learned potential took the relaxation's first steps, and DFT finished it. No distortion of lower symmetry was looked for, except any that an order of spins or orbitals brings, so the crystal may be unstable against one.", "The hull is built from a list of measured and predicted phases of these elements, in the same method. Most of those were relaxed by a learned potential and then loosely by DFT, which in a few left the potential's cell as it was.", "The energies of the metals with a U, and of O₂, F₂ and Cl₂, each have a shift that is fitted to measured formation enthalpies.", "The states at the Fermi level are averaged over about 0.1 eV.", "A label such as Ca1 counts that element's sites, in the structure's order.", "The formation energy is relative to fcc Ca, Mn's fitted energy, Ti's fitted energy and O₂'s fitted energy.", "r²SCAN+U can choose the wrong magnetic order, or give one to a crystal that really has none."], "caution": "Some of these results are doubtful; see the notes after them.", "structure": {"cell": {"a": 7.589, "b": 7.585, "c": 7.655}, "sites": [["Ca", "4i", 0.2305, 0.2432, 0], ["Ca", "4i", 0.2311, 0.2305, 0.4985], ["Mn", "1a", 0, 0, 0.2444], ["Mn", "1a", 0, 0, 0.7469], ["Mn", "1b", 0, 0.5, 0.2547], ["Mn", "1b", 0, 0.5, 0.7616], ["Mn", "1c", 0.5, 0, 0.7299], ["Ti", "1c", 0.5, 0, 0.2223], ["Ti", "1d", 0.5, 0.5, 0.2569], ["Ti", "1d", 0.5, 0.5, 0.7367], ["O", "1a", 0, 0, 0.4944], ["O", "1a", 0, 0, 0.9956], ["O", "1b", 0, 0.5, 0.0139], ["O", "1b", 0, 0.5, 0.5105], ["O", "1c", 0.5, 0, 0.4744], ["O", "1c", 0.5, 0, 0.9722], ["O", "1d", 0.5, 0.5, 0.4915], ["O", "2e", 0.2476, 0, 0.241], ["O", "2e", 0.2498, 0, 0.7293], ["O", "2f", 0.2489, 0.5, 0.2533], ["O", "2f", 0.2866, 0.5, 0.8426], ["O", "2g", 0, 0.249, 0.2551], ["O", "2g", 0, 0.2504, 0.7496], ["O", "2h", 0.5, 0.2468, 0.716], ["O", "2h", 0.5, 0.2614, 0.1837]], "relaxed_in": "r²SCAN+U (U = 1.7 eV on Mn and 1.4 eV on Ti)", "before_relaxation": {"source": "a calculated one from the Alexandria database", "space_group": "Pmm2", "cell": {"a": 7.68, "b": 7.682, "c": 7.762}, "sites": [["Ca", "4i", 0.2308, 0.2468, 0], ["Ca", "4i", 0.232, 0.2286, 0.4958], ["Mn", "1a", 0, 0, 0.2404], ["Mn", "1a", 0, 0, 0.7441], ["Mn", "1b", 0, 0.5, 0.2531], ["Mn", "1b", 0, 0.5, 0.7585], ["Mn", "1c", 0.5, 0, 0.7249], ["Ti", "1c", 0.5, 0, 0.2167], ["Ti", "1d", 0.5, 0.5, 0.2546], ["Ti", "1d", 0.5, 0.5, 0.7318], ["O", "1a", 0, 0, 0.4905], ["O", "1a", 0, 0, 0.9919], ["O", "1b", 0, 0.5, 0.0105], ["O", "1b", 0, 0.5, 0.5072], ["O", "1c", 0.5, 0, 0.4681], ["O", "1c", 0.5, 0, 0.9687], ["O", "1d", 0.5, 0.5, 0.4875], ["O", "2e", 0.2487, 0, 0.2367], ["O", "2e", 0.2497, 0, 0.721], ["O", "2f", 0.2502, 0.5, 0.2487], ["O", "2f", 0.2879, 0.5, 0.8392], ["O", "2g", 0, 0.249, 0.252], ["O", "2g", 0, 0.2507, 0.7462], ["O", "2h", 0.5, 0.2483, 0.7087], ["O", "2h", 0.5, 0.2622, 0.1795]]}}, "values": {"formation_energy_eV_per_atom": -2.844, "energy_above_hull_meV_per_atom": 83, "band_gap_eV": 0.0, "states_at_fermi_level_per_eV_per_atom": 0.04, "unenhanced_sommerfeld_coefficient_mJ_per_K2_per_mol_of_atoms": 0.08, "density_g_per_cm3": 4.17, "volume_Å3_per_atom": 11.3, "magnetic_order": "ferromagnetic", "kind_of_order_is_decided_in_this_method": false, "net_moment_μB_per_formula_unit": 17.0, "dimensions_of_bonding": 3, "is_polar": true, "nearest_neighbours_Å": {"Ti–O": 1.8, "Mn–O": 1.84, "Ca–O": 2.33}, "neighbours": {"Ca1": "11 O at 2.33 to 2.99 Å", "Ca2": "11 O at 2.48 to 3.17 Å and 5 Mn at 3.12 to 3.36 Å [1 more O at 3.36 Å]", "Mn1, Mn2, Mn3 and Mn5": "6 O at 1.84 to 1.96 Å [MnO₆ octahedron, angles 86 to 94°]", "Mn4": "6 O (4 at 1.90 to 1.93 and 2 at 2.26 Å) [MnO₆ octahedron, uneven bonds, angles 74 to 106°]", "Ti1": "6 O at 1.91 to 2.00 Å [TiO₆ octahedron, angles 82 to 98°]", "Ti2 and Ti3": "5 O at 1.80 to 1.93 Å", "O1, O2, O3, O4, O12 and O13": "2 Mn at 1.84 to 1.96 Å (177 to 180° apart) and 4 Ca at 2.48 to 2.70 Å", "O5, O6, O8 and O10": "1 Ti at 1.91 to 1.93 Å, 1 Mn at 1.86 to 1.96 Å (Ti–O–Mn 177 to 180°) and 4 Ca at 2.61 to 2.78 Å", "O7": "2 Ti at 1.80 and 1.88 Å (180° apart) and 4 Ca at 2.89 Å", "O9": "2 Mn at 1.90 Å (176° apart) and 4 Ca (2 at 2.49 and 2 at 2.78 Å)", "O11": "1 Ti at 1.81 Å, 1 Mn at 2.26 Å and 2 Ca at 2.33 Å", "O14": "1 Mn at 1.88 Å, 1 Ti at 1.93 Å (Mn–O–Ti 172°) and 4 Ca (2 at 2.64 and 2 at 2.99 Å)", "O15": "2 Ti at 1.89 and 2.00 Å (154° apart) and 4 Ca (2 at 2.49 and 2 at 3.17 Å)"}, "shortest_distances_of_other_pairs_Å": {"Ca–Ti": 3.24, "Ca–Ca": 3.5, "Ti–Ti": 3.67, "Mn–Ti": 3.77, "Mn–Mn": 3.77}, "lowest_mixture_of_other_formulas": [{"formula": "CaTiO3", "space_group": "Pnma", "share_of_atoms": 0.385, "formation_energy_eV_per_atom": -3.455, "structure_is_from": "the Materials Project"}, {"formula": "Ca2MnO4", "space_group": "I4_1/acd", "share_of_atoms": 0.269, "formation_energy_eV_per_atom": -2.784, "structure_is_from": "the Materials Project"}, {"formula": "CaMn2O4", "space_group": "Pbcm", "share_of_atoms": 0.179, "formation_energy_eV_per_atom": -2.469}, {"formula": "Ca2Mn3O8", "space_group": "C2/m", "share_of_atoms": 0.167, "formation_energy_eV_per_atom": -2.432, "structure_is_from": "the Materials Project"}], "energy_above_that_mixture_meV_per_atom": 83}, "notes_on_the_results": {"notes": ["Through its 11 O, Ca1 shares faces with 6 Ca, 5 Mn and 1 Ti, edges with 2 Ti, and corners with 10 Ca. Through its 11 O, Ca2 shares faces with 6 Ca, 4 Mn and 2 Ti, edges with 1 Mn and 1 Ti, and corners with 11 Ca. Through its 6 O, each Mn shares faces with 4 to 8 Ca, edges with 0 to 4 Ca, and corners with 2 to 6 Mn (Mn–O–Mn 176 to 180°) and 0 to 4 Ti. Through its 6 O, Ti1 shares faces with 8 Ca, and corners with 4 Mn and 2 Ti (Ti–O–Ti 154°). Through its 5 O, Ti2 shares faces with 4 Ca, edges with 4 Ca, and corners with 2 Mn and 3 Ti (Ti–O–Ti 154 to 180°). Through its 5 O, Ti3 shares edges with 8 Ca, and corners with 4 Mn and 1 Ti (Ti–O–Ti 180°).", "No other structure of this formula was found to lie lower.", "Occupations of the d shells' natural orbitals, out of 1 for each spin, with U = 1.7 eV on Mn and 1.4 eV on Ti: Mn1, majority 0.99 × 3, 0.64, 0.47 and minority 0.29, 0.26, 0.13 × 3; Mn2, majority 1.00, 0.99 × 2, 0.63, 0.54 and minority 0.26, 0.25, 0.12 × 3; Mn3, majority 0.99 × 3, 0.57, 0.47 and minority 0.30, 0.28, 0.14, 0.13 × 2; Mn4, majority 1.00 × 2, 0.99, 0.95, 0.50 and minority 0.24, 0.13, 0.11, 0.09, 0.08. Other sites are left out.", "The electrons with a U may settle in several states, and this is the lowest that a search found in this cell.", "The crystal comes out as a metal with its U, which suits insulators: a U favours moments, and an order of charges or orbitals that would open a gap can be missed."]}, "run_times": {"relaxation_and_ground_state": ["The learned potential PET-OMat, first guess at the structure, which DFT may not use (39 atoms): 10 s on 4 vCPUs (AMD EPYC).", "r²SCAN+U single point, 70 runs (spin-polarised): from 12 s (39 atoms, 3×3×3 k-mesh, light settings) to 4.3 min (78 atoms, 45 k-points, light settings) on 16 vCPUs, summing to 82 min.", "r²SCAN+U search for the lowest filling of the orbitals, 2 runs (39 atoms, 8 k-points, spin-polarised, light settings): 33 s to 1.9 min each on 4 vCPUs (AMD EPYC).", "r²SCAN+U relaxation, 6 runs (39 atoms, spin-polarised): from 66 s (96 k-points, 7 steps) to 3.9 min (96 k-points, 9 steps) on 16 vCPUs, summing to 14 min.", "r²SCAN+U single point with band energies, 2 runs (39 atoms, 200 k-points, spin-polarised): 61 s (bands at 4 k-points) and 2.6 min (bands at 91 k-points) on 16 vCPUs (AMD EPYC).", "Together these used 27 vCPU-hours."]}}